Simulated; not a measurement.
{"material": "amorphous Ge₄₀Se₃₉S₂₁", "nominal_atomic_percent": {"Ge": 40.0, "S": 21.0, "Se": 39.0}, "how_its_cells_were_made": "A learned potential (a NEP) cooled 6 melts of about 100 atoms (starting temperature 1200 K) at 0.7 K/ps, under 0.3 GPa, and another, PET-MAD, annealed them. VASP, in r²SCAN+rVV10 without spin, then relaxed each glass's atoms and volume at 0 K. The melts were cooled under a load, which was chosen to bring six trial glasses near their measured densities. So fast a quench leaves more disorder than a real glass has, and the composition may really crystallise or unmix.", "cells": 6, "density": {"method": "The volume that VASP's r²SCAN+rVV10 gave after the learned potential's quench.", "known_error": "It was about 4% under the measured density in 32 chalcogenide glasses and films.", "g_per_cm3": 4.07}, "thermal_conductivity": {"method": "Calculated by the harmonic theory of Allen and Feldman, in r²SCAN+rVV10 without spin, by our plane-wave PAW DFT code. That relaxed each cell's atoms again at its volume, to 0.003 eV/Å, and found its force constants by perturbation theory, at 300 eV and Γ. They were interpolated to 4×4×4 wavevectors, with the long-ranged forces of the Born charges. A mode's diffusivity sums its couplings to the others by the heat flux, and we gave that sum's delta function a Gaussian's standard deviation of 0.47 to 0.48 meV, which is four spacings of the lower half of the modes. The modes have Bose–Einstein statistics, and the structure is frozen at every temperature. Anharmonicity, the long free paths of sound waves, any electrons' heat and a film's interfaces are left out.", "known_error": "It usually reads low, and it failed its check on changes. For about 35 chalcogenide glasses and films at room temperature, it gave a median of about 0.75 of the measured value, and 0.6 to 1.15 for eight in ten. Most bulk selenides read about 0.7, as did Ge₂Sb₂Te₅, the best-measured film, while one laboratory's films and two Te-rich glasses mostly read high. It followed the changes among bulk Ge–Ga–Se glasses, but among like tellurides it did worse than assuming none. Other temperatures are unchecked, and many such glasses soften or crystallise below 600 K.", "numerical_tests": "In tests on about ten chalcogenide cells, another k-point moved the value at 300 K by up to 4%, and the recommended 500 eV by about 1% at most. Leaving out the Born charges' forces lowered it by 2 to 6%. VASP's force constants, with our own sum, gave 7% more in one cell. Twice the atoms moved GeSe₂'s by −1 ± 3%.", "cautions": ["Some of these results are doubtful; see the notes after them."], "at_300_k_w_per_m_k": 0.182, "its_standard_error_over_the_cells": 0.003, "by_cell_at_300_k_w_per_m_k": {"1": 0.181, "2": 0.171, "3": 0.18, "4": 0.193, "5": 0.177, "6": 0.19}, "thermal_diffusivity_at_300_k_mm2_per_s": 0.129, "by_temperature_w_per_m_k": {"100 K": 0.158, "150 K": 0.171, "200 K": 0.177, "250 K": 0.18, "300 K": 0.182, "400 K": 0.184, "500 K": 0.185, "600 K": 0.185}, "notes_on_the_results": {"cautions": ["In cell 3, some interpolated modes away from Γ are imaginary, and are left out."]}}, "minimum_thermal_conductivity": {"method": "Cahill and Pohl's formula, for comparison, with the speeds of sound from Voigt's averages of VASP's r²SCAN+rVV10 elastic constants. For those a learned potential proposed how the ions follow a strain.", "known_error": "It reads high. For about 35 chalcogenides, the value at 300 K was a median 1.3 times the measured one, and 1.1 to 2.1 for eight in ten. Such cells' Young's moduli average about 14% under the measured ones, so the speeds are probably a little low.", "longitudinal_and_transverse_speeds_km_per_s": [2.68, 1.5], "at_300_k_w_per_m_k": 0.34, "at_high_temperature_w_per_m_k": 0.35}, "thermodynamics": {"method": "Our harmonic sums over the same r²SCAN+rVV10 modes of our DFT code, at constant volume.", "known_error": "They weren't checked against measurements. They leave out anharmonicity, expansion, the glass transition and the configurational entropy.", "heat_capacity_j_per_g_k": {"100 K": 0.237, "150 K": 0.292, "200 K": 0.322, "250 K": 0.338, "300 K": 0.348, "400 K": 0.359, "500 K": 0.365, "600 K": 0.368}, "vibrational_entropy_at_300_k_j_per_k_and_mole_of_atoms": 37.1, "zero_point_energy_mev_per_atom": 31.6}, "vibrations": {"method": "Our sums over the same harmonic r²SCAN+rVV10 modes and Allen–Feldman diffusivities of our DFT code, with the cells pooled. A participation ratio is 1 where all atoms share a mode's energy equally.", "known_error": "They weren't checked against measurements. In four cells of various glasses, VASP's wavenumbers agreed within about 5 cm⁻¹ (root mean square). So small a cell describes the lowest band poorly, and overstates a localised mode's participation ratio.", "columns": ["per cent of the modes", "their mean diffusivity in mm²/s", "per cent of the conductivity at 300 K", "their mean participation ratio at Γ", "per cent of the infrared intensity at Γ, by the Born charges of every cell"], "by_wavenumber_per_cm": {"0 to 50": [11.5, 0.369, 35.3, 0.41, 1.5], "50 to 100": [23.0, 0.192, 36.7, 0.43, 5.0], "100 to 150": [17.1, 0.11, 15.4, 0.37, 8.7], "150 to 200": [10.8, 0.047, 4.0, 0.19, 11.7], "200 to 250": [12.2, 0.034, 3.2, 0.16, 18.1], "250 to 300": [11.5, 0.038, 3.2, 0.14, 20.9], "300 to 350": [6.2, 0.032, 1.4, 0.08, 16.1], "350 to 400": [5.4, 0.022, 0.8, 0.05, 14.1], "400 to 450": [2.3, 0.008, 0.1, 0.04, 3.9]}}, "dielectric_response": {"method": "Perturbation theory in r²SCAN+rVV10 by our DFT code, on one shifted k-point, with the ions' part from the harmonic modes at Γ. One soft mode can dominate that part in a cell, so these are medians over every cell.", "known_error": "These weren't checked against measurements, and defect levels in a quenched cell's gap can inflate them. In 99 chalcogenide cells the electronic constant was a median 6% above that of a method in VASP, and the static one 9%. In cell 4, the program warned that the k-points may be too few for this response.", "electronic_dielectric_constant": 7.66, "static_dielectric_constant": 14.2, "mean_born_charges_e": {"Ge": 2.38, "S": -1.8, "Se": -1.48}}, "run_times": ["r²SCAN+rVV10 relaxation, perturbation theory with a field and Allen–Feldman sums in our DFT code, 6 runs (100 atoms): 810 to 951 s each on 16 vCPUs (AMD EPYC)."]}